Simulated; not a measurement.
{"formula": "ZnAl2Se4", "space_group": "I-4", "property": "point defect", "of": {"defect": "In on Zn's site"}, "method": {"name": "r²SCAN supercell at one k-point, searched from several starting structures in PBEsol, corrected for its size, and set against HSE06's band edges", "program": "VASP 6.6.1, with our DFT code for the band edges and the permittivity, and pydefect 0.10.1 for the correction"}, "notes": ["Charges from +1 to −3 were calculated, in a supercell of 56 atoms whose images lie 11.1 Å apart. There, at one mean-value k-point, away from Γ, VASP relaxed 17 defect structures with PBEsol, and then, with r²SCAN, the best at each charge that the defect held. A relaxation stops, often at its first step in the second functional, once it is predicted to gain under 4 meV more in the first or 8 meV in the second, and that gain is counted. One that runs out of steps may have up to 50 meV left. The size correction (after Kumagai and Oba) uses a static permittivity of 8.3 to 8.4 by axis.", "The remaining notes are on the crystal's structure and ground state.", "The gap in r²SCAN is typically 20 to 30% too narrow, by our tests."], "caution": "Some of these results are doubtful; see the notes after them.", "values": {"host_band_gap_eV": 3.3, "stable_charges": null, "transition_levels": [{"charges": "+1/0", "above_valence_band_eV": null, "below_conduction_band_eV": null}, {"charges": "0/-1", "above_valence_band_eV": null, "below_conduction_band_eV": null}], "formation_energy_with_fermi_level_at_valence_band_top_eV": {"+1": -1.62, "0": null, "-1": 3.81}, "formation_energy_with_fermi_level_in_mid_gap_eV": null, "growth_for_these_energies": {"favours_the_defect": "most", "chemical_potentials_from_elements_at_0_K_eV": {"In": -0.37, "Zn": -0.92}, "in_equilibrium_with": ["solid Al₂Se₃ from the Materials Project", "solid InSe from the Materials Project"]}, "unpaired_electrons": {"+1": 0, "0": 1, "-1": 0}}, "structure": {"cell": {"a": 5.571, "c": 10.909}, "sites": [["Zn", "2a", 0, 0, 0], ["Al", "2b", 0, 0, 0.5], ["Al", "2c", 0, 0.5, 0.25], ["Se", "8g", 0.2385, 0.2511, 0.6313]], "relaxed_in": "r²SCAN", "starting_structure": "a measured one from the Crystallography Open Database"}, "ground_state": {"method": "r²SCAN", "program": "our DFT code", "energy_above_hull_meV_per_atom": 0, "magnetic_order": "none"}, "notes_on_the_results": {"notes": ["Aligned by the mean electrostatic potential, HSE06's valence-band top lies 0.33 eV below r²SCAN's, and its conduction-band bottom 0.10 eV above r²SCAN's, whose gap is 2.87 eV with the supercell's settings. Unless it is said below, a deep level stays put while those edges move, so its depth changes by that edge's shift.", "The charges' crossing (+1/−1) lies 2.72 eV above the valence-band top.", "At a charge of +1, it has 4 Se at 2.58 Å, where Zn had 4 Se at 2.47 Å. At a charge of −1, it has 4 Se at 2.75 to 3.16 Å and 2 Al at 3.11 to 3.23 Å, where Zn had 4 Se at 2.47 Å, and lies 1.0 Å off the site. At a charge of 0 the defect has the localised electron. 38% of its orbital is on one In, with 50% in all on four Se nearby. The In's 4 bonds to Se, of 2.58 Å, lengthen by 0.16 Å.", "The following capture's numbers are only for information, and aren't settled, since the energy of one of its two charges isn't. At a charge of 0 the defect can capture a hole from the valence-band top, which frees 2.37 eV. The atoms then move, by 3.8 amu^½ Å in mass-weighted distance, and give 0.53 eV to phonons, so the emission peaks at 1.85 eV. Of that relaxation, 0.09 eV is the correction for the cell's size, mostly for the ions' polarisation beyond it. The motion and its forces are only those within the cell. By the forces that set off that motion, the phonons' mean energy is 27 meV, and so the Huang–Rhys factor is 20. That makes the band 0.28 eV wide at half its height in the cold, and 0.41 eV at 300 K. The two states' parabolas cross 1.6 eV up, which is the classical barrier to capture without light. Any error in HSE06's gap passes into these energies.", "At a charge of 0 the electron is loosely trapped. In our tests such ones came out up to 1.1 eV deeper than in HSE06, so that charge's energy and levels aren't settled. That charge may be the lowest in mid-gap, so the energy there isn't settled.", "These numbers aren't settled, and are only for information. The charges that came out stable are +1, 0 and −1. With the Fermi level at the valence-band top, the formation energy came out at 0.76 eV at a charge of 0. A localised carrier's energy is from an orbital of the distorted cell without it, and moves with its band edge from r²SCAN to HSE06. Counted from the valence-band top, the runs put the level (+1/0) at 2.37 eV and the level (0/−1) at 3.06 eV. In mid-gap the formation energy came out at 0.03 eV.", "With the Fermi level at the valence-band top, the formation energy is 11.96 eV at a charge of −3. By these runs that charge is never stable, and in a larger cell the defect may not keep it.", "With the Fermi level less than 1.62 eV above the valence-band top its energy is below zero, so it would form until it had pushed the Fermi level back.", "Only the nearest neighbours are listed, so longer bonds may be left out. HSE06 often makes so wide a gap too narrow, by a few tenths of an eV or, in the widest, by over 2 eV, so levels may lie further from one edge or both than is given, and one just inside the true gap may be missed. The edges' error also passes into the formation energies of charged states, and of those with a shallow or localised carrier.", "The remaining notes are on the crystal's structure and ground state.", "Only estimates put some other structures of this formula higher, so one may still be lower. They rest partly on a stored DFT result in our DFT code's r²SCAN+rVV10, shifted by a fit to the scale of our DFT code's r²SCAN, and partly on a structure that a learned potential relaxed, and DFT didn't."], "on_the_method": {"known_error": "Twenty donors' levels were 0.15 eV from measured ones on average, but the seven deeper than 0.1 eV were 0.4 off and the worst 1.4; formation energies were 0.5 eV off for Schottky and Frenkel pairs, nearly all in halides, and a like calculation of neutral oxygen vacancies was 0.8 eV off."}}, "run_times": {"this_property": ["Our DFT code, r²SCAN single point (7 atoms, 4×4×4 k-mesh): 7 s on 4 vCPUs (Intel Xeon 6975P-C).", "Our DFT code, HSE06 single point with band energies (7 atoms, 4×4×4 k-mesh, bands at 2 k-points): 39 s on 16 vCPUs (Intel Xeon).", "Our DFT code, r²SCAN single point with band energies (7 atoms, 128 k-points, bands at 4 k-points): 8 s on 4 vCPUs (Intel Xeon 6975P-C).", "Our DFT code, r²SCAN DFPT Γ-point phonons, permittivity and Born charges with their ground state (7 atoms, 5×5×5 k-mesh, further k-points of its own for the field's response): 28 s on 16 vCPUs (AMD EPYC).", "pydefect, finite-size charge corrections, 22 runs: 1 to 4 s each on 4 vCPUs (AMD EPYC), summing to 53 s.", "Its runs, timed or not, include those on the perfect crystal, and any on an element, but not those behind its hull of competing phases."]}}